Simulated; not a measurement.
{"series": "The ions of IrOₙBr2, in the gas", "what_changes": "the number of O ligands, n", "about": "These values are gathered from the members' own records, and the series may have further members that aren't given here. A pair of members is compared in the methods that have both. The methods disagree on it if two put it in opposite orders, each by more than any stated margin, and it's otherwise too close to tell if one is within that margin. Signs are counted likewise. A percentage is null where the mean size is within the margin. Agreement between methods doesn't show that they're right.", "quantities": [{"quantity": "the vertical ionisation energy, in eV", "methods_and_checks": ["Single points in PySCF, in a triple-zeta basis with diffuse functions (quadruple zeta for CCSD(T)), on ωB97X-D3(BJ) structures, with a shared spin–orbit shift and, unless the value is vertical, zero-point energy. A member may never have been made. The check that follows covers only the members that are marked as within it. On 24 measured vertical ionisation energies of transition metals' compounds (d⁰ and d¹⁰ halides and oxides, metallocenes and two carbonyls), ωB97M-V is off by a mean of 0.22 eV (2.3%), which passes the limit of 5% that was set beforehand, as do its trends."], "members": [{"member": "IrBr2", "ωB97M-V": 9.79, "PBE0-D3(BJ)": 9.44, "r²SCAN-D4": 9.38, "B2GP-PLYP-D3(BJ)": 9.51, "CCSD(T)": 9.65}, {"member": "IrOBr2", "note": "ωB97M-V is 0.43 eV from CCSD(T) for this value, so the main value is unsure. In the reference determinant of B2GP-PLYP-D3(BJ), IrOBr2⁺ at the neutral's structure is a mixture of spins (⟨S²⟩ is 0.27, against 0.00 for a pure singlet), which makes B2GP-PLYP-D3(BJ) less sure.", "ωB97M-V": 9.66, "PBE0-D3(BJ)": 9.43, "r²SCAN-D4": 9.11, "B2GP-PLYP-D3(BJ)": 9.05, "CCSD(T)": 9.24}, {"member": "IrO2Br2", "note": "ωB97M-V is 0.63 eV from CCSD(T) for this value, so the main value is unsure. CCSD(T) is unsure, since its triples move it by 0.63 eV for this value. Its own record has more doubts.", "ωB97M-V": 9.87, "PBE0-D3(BJ)": 9.66, "r²SCAN-D4": 9.32, "B2GP-PLYP-D3(BJ)": 8.69, "CCSD(T)": 9.24}], "agreement": {"margin": 0.05, "all methods": {"on_each_member's_sign": {"agree": 3, "disagree": 0}, "on_each_pair's_order": {"agree": 0, "disagree": 2, "too_close_to_tell": 1}}, "PBE0-D3(BJ) against ωB97M-V": {"on_each_member's_sign": {"agree": 3, "disagree": 0}, "on_each_pair's_order": {"agree": 2, "disagree": 0, "too_close_to_tell": 1}, "mean_difference": -0.263, "mean_absolute_difference_as_percent_of_the_mean_size": 2.7, "mean_absolute_difference_in_changes_between_members_as_percent_of_their_mean_size": 66.7}, "r²SCAN-D4 against ωB97M-V": {"on_each_member's_sign": {"agree": 3, "disagree": 0}, "on_each_pair's_order": {"agree": 2, "disagree": 1}, "mean_difference": -0.503, "mean_absolute_difference_as_percent_of_the_mean_size": 5.2, "mean_absolute_difference_in_changes_between_members_as_percent_of_their_mean_size": 66.7}, "B2GP-PLYP-D3(BJ) against ωB97M-V": {"on_each_member's_sign": {"agree": 3, "disagree": 0}, "on_each_pair's_order": {"agree": 1, "disagree": 2}, "mean_difference": -0.69, "mean_absolute_difference_as_percent_of_the_mean_size": 7.1, "mean_absolute_difference_in_changes_between_members_as_percent_of_their_mean_size": 428.6}, "CCSD(T) against ωB97M-V": {"on_each_member's_sign": {"agree": 3, "disagree": 0}, "on_each_pair's_order": {"agree": 1, "disagree": 1, "too_close_to_tell": 1}, "mean_difference": -0.397, "mean_absolute_difference_as_percent_of_the_mean_size": 4.1, "mean_absolute_difference_in_changes_between_members_as_percent_of_their_mean_size": 233.3}}}, {"quantity": "the adiabatic ionisation energy, in eV", "methods_and_checks": ["Single points in PySCF, in a triple-zeta basis with diffuse functions (quadruple zeta for CCSD(T)), on ωB97X-D3(BJ) structures, with a shared spin–orbit shift and, unless the value is vertical, zero-point energy. A member may never have been made. Each ion has the lowest form that any start reached. Other isomers weren't searched for, and may lie lower. The check that follows covers only the members that are marked as within it. On 23 measured adiabatic ionisation energies of transition metals' compounds (small oxides, carbonyls, Cp compounds and three monofluorides), ωB97M-V is off by a mean of 0.22 eV (2.9%), which passes the limit of 5% that was set beforehand, as do its trends."], "members": [{"member": "IrBr2", "note": "The triplet of IrBr2⁺ lies too close to its quintet to be sure of its spin.", "ωB97M-V": 9.76, "PBE0-D3(BJ)": 9.44, "r²SCAN-D4": 9.38, "B2GP-PLYP-D3(BJ)": 9.51, "CCSD(T)": 9.66}, {"member": "IrOBr2", "ωB97M-V": 9.49, "PBE0-D3(BJ)": 9.29, "r²SCAN-D4": 9.07, "B2GP-PLYP-D3(BJ)": 9.04, "CCSD(T)": 9.2}, {"member": "IrO2Br2", "note": "ωB97M-V is 0.39 eV from CCSD(T) for this value, so the main value is unsure. In the reference determinant of B2GP-PLYP-D3(BJ), IrO2Br2 is a mixture of spins (⟨S²⟩ is 0.98, against 0.75 for a pure doublet), which makes B2GP-PLYP-D3(BJ) less sure.", "ωB97M-V": 9.67, "PBE0-D3(BJ)": 9.52, "r²SCAN-D4": 9.33, "B2GP-PLYP-D3(BJ)": 8.78, "CCSD(T)": 9.27}], "agreement": {"margin": 0.05, "all methods": {"on_each_member's_sign": {"agree": 3, "disagree": 0}, "on_each_pair's_order": {"agree": 1, "disagree": 2}}, "PBE0-D3(BJ) against ωB97M-V": {"on_each_member's_sign": {"agree": 3, "disagree": 0}, "on_each_pair's_order": {"agree": 2, "disagree": 1}, "mean_difference": -0.223, "mean_absolute_difference_as_percent_of_the_mean_size": 2.3, "mean_absolute_difference_in_changes_between_members_as_percent_of_their_mean_size": 63.0}, "r²SCAN-D4 against ωB97M-V": {"on_each_member's_sign": {"agree": 3, "disagree": 0}, "on_each_pair's_order": {"agree": 2, "disagree": 0, "too_close_to_tell": 1}, "mean_difference": -0.38, "mean_absolute_difference_as_percent_of_the_mean_size": 3.9, "mean_absolute_difference_in_changes_between_members_as_percent_of_their_mean_size": 29.6}, "B2GP-PLYP-D3(BJ) against ωB97M-V": {"on_each_member's_sign": {"agree": 3, "disagree": 0}, "on_each_pair's_order": {"agree": 2, "disagree": 1}, "mean_difference": -0.53, "mean_absolute_difference_as_percent_of_the_mean_size": 5.5, "mean_absolute_difference_in_changes_between_members_as_percent_of_their_mean_size": 237.0}, "CCSD(T) against ωB97M-V": {"on_each_member's_sign": {"agree": 3, "disagree": 0}, "on_each_pair's_order": {"agree": 3, "disagree": 0}, "mean_difference": -0.263, "mean_absolute_difference_as_percent_of_the_mean_size": 2.7, "mean_absolute_difference_in_changes_between_members_as_percent_of_their_mean_size": 111.1}}}, {"quantity": "the adiabatic electron affinity, in eV", "methods_and_checks": ["Single points in PySCF, in a triple-zeta basis with diffuse functions (quadruple zeta for CCSD(T)), on ωB97X-D3(BJ) structures, with a shared spin–orbit shift and, unless the value is vertical, zero-point energy. A member may never have been made. Each ion has the lowest form that any start reached. Other isomers weren't searched for, and may lie lower. The check that follows covers only the members that are marked as within it. On 36 measured adiabatic electron affinities of transition metals' compounds (mostly oxides and carbonyls, with only two halides), ωB97M-V is off by a mean of 0.20 eV (9.8%), which passes the limit of 12% that was set beforehand, as do its trends."], "members": [{"member": "IrBr2", "ωB97M-V": 3.18, "PBE0-D3(BJ)": 3.03, "r²SCAN-D4": 2.96, "B2GP-PLYP-D3(BJ)": 3.16, "CCSD(T)": 3.17}, {"member": "IrOBr2", "ωB97M-V": 2.95, "PBE0-D3(BJ)": 2.79, "r²SCAN-D4": 2.68, "B2GP-PLYP-D3(BJ)": 2.72, "CCSD(T)": 2.84}, {"member": "IrO2Br2", "note": "ωB97M-V is 0.36 eV from CCSD(T) for this value, so the main value is unsure. In the reference determinant of B2GP-PLYP-D3(BJ), IrO2Br2 is a mixture of spins (⟨S²⟩ is 0.98, against 0.75 for a pure doublet), which makes B2GP-PLYP-D3(BJ) less sure.", "ωB97M-V": 4.23, "PBE0-D3(BJ)": 4.02, "r²SCAN-D4": 3.89, "B2GP-PLYP-D3(BJ)": 4.72, "CCSD(T)": 4.59}], "agreement": {"margin": 0.05, "all methods": {"on_each_member's_sign": {"agree": 3, "disagree": 0}, "on_each_pair's_order": {"agree": 3, "disagree": 0}}, "PBE0-D3(BJ) against ωB97M-V": {"on_each_member's_sign": {"agree": 3, "disagree": 0}, "on_each_pair's_order": {"agree": 3, "disagree": 0}, "mean_difference": -0.173, "mean_absolute_difference_as_percent_of_the_mean_size": 5.0, "mean_absolute_difference_in_changes_between_members_as_percent_of_their_mean_size": 4.7}, "r²SCAN-D4 against ωB97M-V": {"on_each_member's_sign": {"agree": 3, "disagree": 0}, "on_each_pair's_order": {"agree": 3, "disagree": 0}, "mean_difference": -0.277, "mean_absolute_difference_as_percent_of_the_mean_size": 8.0, "mean_absolute_difference_in_changes_between_members_as_percent_of_their_mean_size": 9.4}, "B2GP-PLYP-D3(BJ) against ωB97M-V": {"on_each_member's_sign": {"agree": 3, "disagree": 0}, "on_each_pair's_order": {"agree": 3, "disagree": 0}, "mean_difference": 0.08, "mean_absolute_difference_as_percent_of_the_mean_size": 7.1, "mean_absolute_difference_in_changes_between_members_as_percent_of_their_mean_size": 56.2}, "CCSD(T) against ωB97M-V": {"on_each_member's_sign": {"agree": 3, "disagree": 0}, "on_each_pair's_order": {"agree": 3, "disagree": 0}, "mean_difference": 0.08, "mean_absolute_difference_as_percent_of_the_mean_size": 4.6, "mean_absolute_difference_in_changes_between_members_as_percent_of_their_mean_size": 36.7}}}, {"quantity": "the peak of the total cross section for ionisation by electrons, in Å²", "methods_and_checks": ["The binary-encounter-Bethe (BEB) model, on PySCF's Hartree–Fock orbitals with its threshold moved to DFT's ionisation energy, or on G₀W₀'s levels from ωB97X-D3(BJ). Both have core potentials beyond Ne. On 1 measured peak cross section of a transition metal's compound, BEB on Hartree–Fock's levels is off by 0.30 Å² (2.0%), but that is too few to judge."], "members": [{"member": "IrBr2", "BEB on Hartree–Fock's levels": 12.4, "BEB on G₀W₀'s levels": 14.5}, {"member": "IrOBr2", "BEB on Hartree–Fock's levels": 13.0, "BEB on G₀W₀'s levels": 15.4}, {"member": "IrO2Br2", "note": "In the reference determinant of B2GP-PLYP-D3(BJ), IrO2Br2 is a mixture of spins (⟨S²⟩ is 0.98, against 0.75 for a pure doublet), which makes B2GP-PLYP-D3(BJ) less sure.", "BEB on Hartree–Fock's levels": 13.9, "BEB on G₀W₀'s levels": 16.0}], "agreement": {"BEB on G₀W₀'s levels against BEB on Hartree–Fock's levels": {"on_each_member's_sign": {"agree": 3, "disagree": 0}, "on_each_pair's_order": {"agree": 3, "disagree": 0}, "mean_difference": 2.2, "mean_absolute_difference_as_percent_of_the_mean_size": 16.8, "mean_absolute_difference_in_changes_between_members_as_percent_of_their_mean_size": 20.0}}}, {"quantity": "the mean static electronic polarisability, in Å³", "methods_and_checks": ["ωB97M-V without its VV10 term, in PySCF, with all electrons in x2c-TZVPPall and diffuse functions. The polarisability is the electronic part alone, from the dipole in small static fields. The check that follows covers only the members that are marked as within it. On 16 measured polarisabilities (of hydrides, halides, three metallocenes and OsO4), ωB97M-V is off by a mean of 0.31 Å³ (3.6%), which passes the limit of 6% that was set beforehand, as do its trends."], "members": [{"member": "IrBr2", "ωB97M-V": 13.0}, {"member": "IrOBr2", "ωB97M-V": 12.8}, {"member": "IrO2Br2", "note": "In the reference determinant of B2GP-PLYP-D3(BJ), IrO2Br2 is a mixture of spins (⟨S²⟩ is 0.98, against 0.75 for a pure doublet), which makes B2GP-PLYP-D3(BJ) less sure.", "ωB97M-V": 13.2}]}]}